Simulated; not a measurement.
{"formula": "BeSeO3·H2O", "space_group": "P2_12_12_1", "property": "point defect", "of": {"defect": "Cl on O's site", "site": ["O", "4a", 0.2336, 0.4152, 0.142]}, "method": {"name": "r²SCAN supercell at one k-point, searched from several starting structures in PBEsol, relaxed in VASP, given its energies by single points in our DFT code, corrected for its size, and set against HSE06's band edges", "program": "VASP 6.6.1 for the supercells' structures, with our DFT code for their energies, our DFT code for the band edges and the permittivity, and pydefect 0.10.1 for the correction", "known_error": "Twenty donors' levels were 0.15 eV from measured ones on average, but the seven deeper than 0.1 eV were 0.4 off and the worst 1.4; formation energies were 0.5 eV off for Schottky and Frenkel pairs, nearly all in halides, and a like calculation of neutral oxygen vacancies was 0.8 eV off. All those tests but the oxygen vacancies' had VASP's energies for the supercells, and not our DFT code's. The cells weren't relaxed again in our DFT code, which would usually change the energies only slightly. A capture's relaxation and emission peak are more sensitive to that."}, "notes": ["The remaining notes are on the crystal's structure and ground state.", "The gap in r²SCAN is typically 20 to 30% too narrow, by our tests."], "caution": "Some of these results are doubtful; see the notes after them.", "values": {"host_band_gap_eV": 6.58, "stable_charges": [1, -1], "transition_levels": [{"charges": "+1/-1", "above_valence_band_eV": 3.6, "below_conduction_band_eV": 2.98}], "formation_energy_with_fermi_level_at_valence_band_top_eV": {"+1": -0.61, "0": 3.09, "-1": 6.59}, "formation_energy_with_fermi_level_in_mid_gap_eV": 2.67, "growth_for_these_energies": {"favours_the_defect": "most", "chemical_potentials_from_elements_at_0_K_eV": {"Cl": -1.2, "O": -1.23}, "in_equilibrium_with": ["Cl₂ gas at 1000 K and 1 bar", "elemental Se", "solid Be(OH)₂ from the Materials Project"]}, "capture_of_a_carrier": {"charge_before": -1, "captures": "hole", "zero_phonon_line_eV": 3.5, "relaxation_energy_eV": 1.09, "mean_phonon_energy_meV": 105, "huang_rhys_factor": null, "classical_barrier_to_nonradiative_capture_eV": 1.32, "emission_peak_if_radiative_eV": 2.41, "emission_width_at_300_K_eV": 0.81}}, "structure": {"cell": {"a": 5.593, "b": 7.524, "c": 7.819}, "sites": [["Be", "4a", 0.114, 0.2383, 0.2323], ["H", "4a", 0.1325, 0.5918, 0.5588], ["H", "4a", 0.2269, 0.5381, 0.1845], ["Se", "4a", 0.2077, 0.0842, 0.5764], ["O", "4a", 0.091, 0.0874, 0.0836], ["O", "4a", 0.1614, 0.767, 0.2117], ["O", "4a", 0.21, 0.8302, 0.8841], ["O", "4a", 0.2336, 0.4152, 0.142]], "relaxed_in": "r²SCAN", "starting_structure": "a calculated one from the Materials Project"}, "ground_state": {"method": "r²SCAN", "program": "our DFT code", "energy_above_hull_meV_per_atom": 0, "magnetic_order": "none"}, "notes_on_the_results": {"notes": ["Charges from +1 to −1 were calculated, in a supercell of 128 atoms whose images lie 11.2 Å apart. There, at one mean-value k-point, away from Γ, VASP relaxed 14 defect structures with PBEsol, and then, with r²SCAN, the best at each charge that the defect held. A relaxation stops, often at its first step in the second functional, once it is predicted to gain under 4 meV more in the first or 8 meV in the second, and that gain is counted. One that runs out of steps may have up to 50 meV left. The size correction (after Kumagai and Oba) uses a static permittivity of 4.4 to 6.1 by axis. Of three sites it is on the one that is lowest at a charge of +1, by 0.30 and 0.31 eV in PBEsol. Its other charges were started only there, and on another site its levels may differ. Of the four sites that O has, only three were calculated.", "Aligned by the mean electrostatic potential, HSE06's valence-band top lies 0.70 eV below r²SCAN's, and its conduction-band bottom 0.45 eV above r²SCAN's, whose gap is 5.43 eV with the supercell's settings. Unless it is said below, a deep level stays put while those edges move, so its depth changes by that edge's shift.", "The formation energies and levels are from single points in our DFT code with r²SCAN, at the same k-point, on the structures that VASP relaxed: the perfect cell's and the defect's at charges of +1, 0 and −1. The elements' energies are our DFT code's too, as the chemical potentials are. The structures, the spins, the orbitals that decide which states count and the relaxation that follows a capture are VASP's. So are r²SCAN's own gap and band edges above, and the energy by which the perfect crystal traps a carrier, which therefore compares only roughly with the energies here.", "The level (+1/−1) takes more than one electron at once (negative U), and there the charge 0 lies 0.10 eV higher.", "At a charge of +1, it has 2 H at 1.84 to 1.89 Å and 1 Be at 2.08 Å, where O had 2 H at 0.99 Å and 1 Be at 1.65 Å, and 2 H atoms have moved 1.0 Å away from the defect's site. At a charge of −1, it has 1 Be at 1.99 Å and 1 H at 2.01 Å, where O had 2 H at 0.99 Å and 1 Be at 1.65 Å (of which 1 H is now 2.66 Å away), and lies 0.3 Å off the site, and one H atom has moved 1.8 Å away from the defect's site.", "At a charge of −1 the defect can capture a hole from the valence-band top, which frees 3.50 eV. The atoms then move, by 3.5 amu^½ Å in mass-weighted distance, and give 1.09 eV to phonons, so the emission peaks at 2.41 eV. Of that relaxation, 0.25 eV is the correction for the cell's size, mostly for the ions' polarisation beyond it. The motion and its forces are only those within the cell. By the forces that set off that motion, the phonons' mean energy is 105 meV, and so the Huang–Rhys factor is 10. That makes the band 0.80 eV wide at half its height in the cold, and 0.81 eV at 300 K. The two states' parabolas cross 1.3 eV up, which is the classical barrier to capture without light. Any error in HSE06's gap passes into these energies. This capture is at the level (0/−1), 3.50 eV above the valence-band top and 3.08 eV below the conduction-band bottom. That isn't among the levels above, since the state at a charge of 0 misses being stable by 0.10 eV where it comes nearest. In that state, with one unpaired electron and 60% of the atoms' spin on one Se, it has 1 H at 1.82 Å and 1 Be at 2.03 Å, where O had 2 H at 0.99 Å and 1 Be at 1.65 Å (of which 1 H is now 2.38 Å away), and lies 0.3 Å off the site, and one H atom has moved 1.8 Å away from the defect's site. Stiff modes rule the phonons' mean energy, and far softer ones the atoms' motion, so that Huang–Rhys factor can't be trusted. The hole is taken from its band's edge, though by this method it first traps itself in this crystal, by 0.72 eV, which would lower the zero-phonon line by as much. In our tests in GaN, this method's emission peaks were 0.15 to 0.9 eV too low.", "Cl₂, H₂ and O₂ are taken as no richer than at 1000 K and 1 bar, and all else is at 0 K. With the Fermi level less than 0.61 eV above the valence-band top its energy is below zero, so it would form until it had pushed the Fermi level back. The supercell's shape and volume were held, and the strain around this Cl reaches its images, so the formation energies may be too high or too low.", "Only the nearest neighbours are listed, so longer bonds may be left out. HSE06 often makes so wide a gap too narrow, by a few tenths of an eV or, in the widest, by over 2 eV, so levels may lie further from one edge or both than is given, and one just inside the true gap may be missed. The edges' error also passes into the formation energies of charged states, and of those with a shallow or localised carrier."]}, "run_times": {"this_property": ["Our DFT code, r²SCAN single point (32 atoms, 36 k-points): 30 s on 4 vCPUs (Intel Xeon).", "Our DFT code, HSE06 single point with band energies (32 atoms, 16 k-points, bands at 1 k-point): 62 s on 16 vCPUs (AMD EPYC).", "Our DFT code, r²SCAN single point with band energies (32 atoms, 54 k-points, bands at 4 k-points): 25 s on 4 vCPUs (AMD EPYC).", "Our DFT code, r²SCAN DFPT Γ-point phonons, permittivity and Born charges with their ground state (32 atoms, 36 k-points, further k-points of its own for the field's response): 80 s on 16 vCPUs (AMD EPYC).", "pydefect, finite-size charge corrections, 15 runs: 2 to 3 s each on 4 vCPUs (AMD EPYC), summing to 39 s.", "Our DFT code, r²SCAN single point, 4 runs (128 atoms, 1 k-point): from 62 s (charged cell) to 2.3 min (spin-polarised) on 4 vCPUs (Intel Xeon), summing to 5.8 min.", "Its runs, timed or not, include those on the perfect crystal, and any on an element, but not those behind its hull of competing phases."]}}